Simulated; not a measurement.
{"formula": "Zr3RhPt2Zn2Al", "space_group": "Amm2", "property": "Bader charges", "method": {"name": "r²SCAN, with Bader's analysis of the density", "program": "our DFT code", "known_error": "In our tests on over 100 crystals, our DFT code's and VASP's mean charges of an element differed by 0.01 e in the median, and by about 0.3 e at most, in perchlorates, where our DFT code's match a calculation with all the electrons."}, "notes": ["A Bader charge is not an oxidation state: in a salt it's usually smaller, and in an alloy it also counts how the atoms share the space.", "Our own script averages the atoms' charges, and gives any maximum of the density on a bond between two like atoms of a non-metal or metalloid to those atoms.", "Electrons between the atoms, as in an electride, count as an atom's unless the density has a maximum there.", "The values leave out spin–orbit coupling."], "values": {"mean_charges_e": {"Zr": 1.72, "Rh": -1.99, "Pt": -2.28, "Zn": -0.08, "Al": 1.57}, "mean_basin_volumes_Å3": {"Zr": 13.8, "Rh": 23.8, "Pt": 26.2, "Zn": 14.9, "Al": 8.4}}, "structure": {"cell": {"a": 3.519, "b": 12.474, "c": 7.094}, "sites": [["Zr", "2a", 0, 0, 0], ["Zr", "4d", 0, 0.2013, 0.4136], ["Rh", "2a", 0, 0, 0.6027], ["Pt", "4e", 0.5, 0.1635, 0.1142], ["Zn", "4e", 0.5, 0.1328, 0.7395], ["Al", "2b", 0.5, 0, 0.3544]], "relaxed_in": "r²SCAN", "starting_structure": "a calculated one from the Open Quantum Materials Database"}, "ground_state": {"method": "r²SCAN", "program": "our DFT code", "energy_above_hull_meV_per_atom": 24, "magnetic_order": "none"}, "run_times": {"this_property": ["Our DFT code, r²SCAN single point with Bader charges (9 atoms, 576 k-points): 60 s on 4 vCPUs (AMD EPYC)."]}}